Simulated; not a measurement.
{"formula": "Nb6Zn7", "space_group": "R-3m", "property": "Bader charges", "method": {"name": "r²SCAN, with Bader's analysis of the density", "program": "our DFT code", "known_error": "In our tests on over 100 crystals, our DFT code's and VASP's mean charges of an element differed by 0.01 e in the median, and by about 0.3 e at most, in perchlorates, where our DFT code's match a calculation with all the electrons."}, "notes": ["Sites are numbered by element in the order of the structure's list, and are given only where an element's atoms differ by 0.05 e or more.", "A Bader charge is not an oxidation state: in a salt it's usually smaller, and in an alloy it also counts how the atoms share the space.", "Our own script averages the atoms' charges, and gives any maximum of the density on a bond between two like atoms of a non-metal or metalloid to those atoms.", "Electrons between the atoms, as in an electride, count as an atom's unless the density has a maximum there."], "values": {"mean_charges_e": {"Nb": 0.52, "Zn": -0.44}, "charges_of_unlike_sites_e": {"Nb1": 0.51, "Nb2": 0.69, "Nb3": 0.36, "Zn1": -0.31, "Zn2": -0.47}, "mean_basin_volumes_Å3": {"Nb": 16.8, "Zn": 14.2}}, "structure": {"cell": {"a": 5.049, "c": 27.27}, "sites": [["Nb", "6c", 0, 0, 0.1648], ["Nb", "6c", 0, 0, 0.3508], ["Nb", "6c", 0, 0, 0.4554], ["Zn", "3a", 0, 0, 0], ["Zn", "18h", 0.1641, 0.8359, 0.7419]], "relaxed_in": "r²SCAN", "starting_structure": "a calculated one from the Materials Project"}, "ground_state": {"method": "r²SCAN", "program": "our DFT code", "energy_above_hull_meV_per_atom": 0, "magnetic_order": "none"}, "run_times": {"this_property": ["Our DFT code, r²SCAN single point with Bader charges (13 atoms, 500 k-points): 38 s on 4 vCPUs (AMD EPYC)."]}}